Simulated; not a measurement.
{"formula": "Li2SnSe3", "space_group": "Cc", "property": "barrier to an ion's migration", "of": {"ion": "Li", "charge": 1, "mechanism": "interstitial", "path": "the easiest that leads in all three directions"}, "method": {"name": "r²SCAN+rVV10 in a supercell, on paths from nudged elastic bands in the learned potential PET-MAD", "program": "The DFT code, with UPET 0.3.1 and ASE 3.30 for the paths", "known_error": "For insulators' own interstitials we have compared only four barriers with measurements, and plain r²SCAN was 0.2 to 0.4 eV too low for F in three fluorites, and 0.06 for Ag in AgBr."}, "notes": ["The barrier is the least energy, above the lowest form of one isolated interstitial, at which the hops that were found join into one network in three directions. The energy to make the interstitial, its binding to other defects, and zero-point motion are left out.", "The supercell has 48 atoms and repeats every 10.6 Å, with the crystal's lattice held. The interstitial is made by adding Li⁺, against a uniform background charge, so no polaron goes with it.", "The potential's own figures, the hops' lengths, the neighbours at the saddle and the size corrections come from structures that the learned potential PET-MAD relaxed and DFT didn't. The potential was trained on r²SCAN, and has no notion of charge.", "Each energy has its own size correction, for the strain between the defect and its periodic copies, which the potential finds in a cell of 288 atoms.", "An element's sites are numbered in the order in which the structure lists them.", "The search follows a limited number of forms and hops, and can miss a lower path.", "Fixed settings of the search for hops, unless a run says otherwise: BFGS relaxes the defect's forms to 0.015 eV/Å or for 150 steps, whichever comes first. Each hop is first relaxed halfway along, in up to 5 of the roomiest ways past the atoms in between. Only hops that may bear on a barrier, and a few more, get a band, by one of those ways. Another way gets one only if its middle lies below that band's top, so a lower way can be missed. A band starts with 5 to 9 images between its ends, and has springs of 1 eV/Å² and the improved tangent. FIRE moves it to 0.3 eV/Å or for 25 steps, and then, with its top image climbing and looser limits for the others, to 0.04 eV/Å or for 80 steps. A band that passes a resting place is split there. A top image that hasn't settled is then moved on its own, by BFGS. A hop is given up if its ends relax to other places, if over 0.12 eV/Å is left on its top image, or if an atom jumps over 2.2 Å between images. In a larger cell BFGS relaxes each form and saddle to 0.01 eV/Å or for 110 steps, with a saddle kept from moving along its unstable mode, or along its band if none is found. It counts as lost there if its fastest atom's distance to one of its 4 nearest neighbours changes by over 0.3 Å. Any band still running 120 minutes into the search is stopped, and so is any relaxation at 180 minutes.", "Fixed settings of the denser bands in PET-MAD: up to 12 hops that still have no saddle, and may decide the easiest path or the barrier that was asked for, get such bands from two starts, and keep the lower. Those have 7 to 35 images between their ends, whatever number the run has set, and springs of 5 eV/Å². FIRE moves them whole for up to 250 steps, and only then do their top images climb, by BFGS. They are given up 220 minutes into the search, and in this potential the search's other two limits on time are 180 minutes longer than usual.", "Fixed settings of DFT's correction of a hop: it takes up to 10 quasi-Newton steps, which start from the potential's force constants and move no atom over 0.2 Å. They end once the next is predicted to change the energy by under 0.02 eV, or 0.06 after the last that is allowed, and that change is added. A saddle whose first forces reach 0.15 eV/Å (rms) is also tested by a step off it, if any step is left.", "The values leave out spin–orbit coupling.", "The remaining notes are on the crystal's structure and ground state.", "The gap in r²SCAN+rVV10 is typically 20 to 30% too narrow, by our tests."], "caution": "Some of these results are doubtful; see the notes after them.", "values": {"barrier_in_all_three_directions_eV": 0.34, "hops_calculated_in_DFT": [{"between": "form B and form B", "atoms_move_by_Å": [3.43, 2.28], "saddle_above_the_lowest_form_eV": 0.32}, {"between": "form A and form C", "atoms_move_by_Å": [2.63, 2.42, 1.32], "saddle_above_the_lowest_form_eV": 0.33}, {"between": "form B and form C", "atoms_move_by_Å": [2.46, 2.42], "saddle_above_the_lowest_form_eV": 0.33}, {"between": "form C and form D", "atoms_move_by_Å": [2.42, 2.37], "saddle_above_the_lowest_form_eV": 0.33}, {"between": "form A and form B", "atoms_move_by_Å": [2.64, 1.93], "saddle_above_the_lowest_form_eV": 0.34}, {"between": "form A and form C", "atoms_move_by_Å": [2.24, 1.93], "saddle_above_the_lowest_form_eV": 0.34}, {"between": "form C and form D", "atoms_move_in_step": false, "atoms_move_by_Å": [2.92, 2.73], "saddle_above_the_lowest_form_eV": 0.41}], "energy_above_the_lowest_form_eV": {"form A": 0.0, "form B": 0.08, "form C": 0.14}, "neighbours_of_the_ion_that_moves_farthest": {"at_the_limiting_saddle": "3 Se at 2.37 to 2.44 Å, 1 more Se at 3.22 Å and 1 Sn at 3.47 Å", "nearest_other_atom_there": "Li at 2.44 Å", "nearest_Se_there_had_they_not_moved": "2.23 to 2.51 Å"}, "size_correction_in_the_barrier_eV": 0.01, "by_the_learned_potential_alone": {"barrier_in_all_three_directions_eV": 0.33, "energies_along_the_limiting_hop_without_size_correction_eV": [0.0, 0.05, 0.14, 0.2, 0.23, 0.27, 0.24, 0.14, 0.06], "limiting_hop_bows_by_Å": 0.4}}, "structure": {"cell": {"a": 12.522, "b": 7.21, "c": 7.826, "beta": 120.98}, "sites": [["Li", "4a", 0, 0.0658, 0], ["Li", "4a", 0.1739, 0.4123, 0.5264], ["Sn", "4a", 0.3172, 0.0852, -0.0068], ["Se", "4a", 0.1235, 0.0972, 0.3746], ["Se", "4a", 0.2921, 0.4174, 0.897], ["Se", "4a", 0.4575, 0.0797, 0.3828]], "relaxed_in": "r²SCAN+rVV10", "starting_structure": "a measured one from the Crystallography Open Database"}, "ground_state": {"method": "r²SCAN+rVV10", "program": "dft", "energy_above_hull_meV_per_atom": 0, "magnetic_order": "none"}, "notes_on_the_results": {"notes": ["As the potential relaxes it, without DFT, the interstitial can rest in several forms. Form A is a pair of Li atoms 2.85 Å apart, in place of one on a site of Li1. Form B, which is 0.04 eV higher, is at (0.57, 0.28, 0.15), with 4 Se at 2.57 to 2.92 Å, 2 Sn at 3.15 Å and 2 Li at 2.65 to 2.77 Å. Form C, which is 0.08 eV higher, is at (0.88, 0.21, 0.18), with 4 Se at 2.54 to 2.96 Å, 1 more Se at 3.14 Å, 2 Sn at 3.19 to 3.42 Å and 3 Li at 2.68 to 3.06 Å. Form D, which is 0.19 eV higher, is at (0.71, 0.21, 0.67), with 4 Se at 2.57 to 2.89 Å, 1 Sn at 2.99 Å and 2 Li at 2.69 to 2.90 Å.", "For the lowest interstitial, the limiting saddle, the other forms and the other saddles, DFT's energy is that of a structure which the potential relaxed and DFT didn't, since DFT's forces on it were already small.", "On the potential's interstitial and saddle, r²SCAN+rVV10 found forces of 0.05 eV/Å (rms), for which the change from relaxing, under 0.02 eV, was only estimated.", "Of 40 candidate hops, the potential has a finished band for 31. The search dropped 1 of the 40 beforehand, for lying over about 5 eV halfway or for sliding to another resting place. With no correction for the cell's size, it has the limiting hop's top at 0.27 eV. The lowest hops that this calculation left to the potential are one from form A to form B, of 1.32 Å, with its top at 0.05 eV; one from form A to form D, in which 2 atoms move together, by 3.42 and 1.93 Å, at 0.32 eV; one from form B to form D, in which 2 atoms move together, by 2.73 and 2.28 Å, at 0.32 eV. Those with no finished band include one from form C to form D, of 4.12 Å, whose roughly relaxed middle lies at 0.50 eV.", "The easiest path, which crosses the crystal along c, takes 0.32 eV, by a calculation that rests partly on structures which only the potential relaxed.", "To the potential this lattice is squeezed, with a mean pressure of 0.7 GPa, which can shift its own values.", "In the supercell the potential has 0.30 eV for the saddle that limits its own easiest path, and on the same structures, with no atom moved, a second potential, PET-OMat, has 0.32 eV."]}, "run_times": {"this_property": ["The learned potential PET-MAD, relaxations and nudged elastic bands for an interstitial's hops, then single points of the smaller cell in PET-OMat (49 atoms, at least 31 paths, minima and saddles relaxed again with 289 atoms): 21 min on 16 vCPUs (AMD EPYC).", "The learned potential PET-MAD, finite-difference Hessian to precondition DFT's steps, 10 runs (49 atoms): 23 to 48 s each on 4 vCPUs, summing to 5.8 min.", "r²SCAN+rVV10 single point, 10 runs (49 atoms, 1 k-point, charged cell): 18 to 64 s each on 4 vCPUs, summing to 4.9 min.", "Together these used 6.3 vCPU-hours."]}}